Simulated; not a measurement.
{"formula": "Ba4SbPO", "space_group": "I4mm", "property": "dielectric response", "method": {"name": "r²SCAN perturbation theory for the field, and r²SCAN+rVV10 finite displacements for the vibrations, at 0 K", "program": "dft", "known_error": "In our tests against measurements, in r²SCAN, electronic permittivities of main-group and closed-shell compounds were typically 4% too high (65 crystals), and static ones from 20 to 40 were 16% off (20, mostly measured at room temperature)."}, "notes": ["In our tests on crystals that have gaps under 1.5 eV and no Pb or Bi, the electronic permittivity was up to 40% off.", "The indices and the reflectance, at normal incidence, hold well below the gap and above the vibrations, and the polarisability is by Clausius and Mossotti's relation. A single permittivity is a mean over directions, and the single index and the reflectance follow from the mean electronic permittivity. The principal indices are listed lowest first, and the birefringence is their spread.", "Tensors have x along a and y in the plane of a and b, and a Born tensor is that of the atom at its site's listed position, with a row for each direction of the field. An element's sites are numbered in the structure's order.", "The listed frequencies are harmonic, at Γ and transverse, with each degenerate set given once. Stability away from Γ wasn't calculated.", "The static permittivity is for a cell that keeps its shape, so it leaves out any part from a piezoelectric strain.", "The values leave out spin–orbit coupling.", "The remaining notes are on the crystal's structure and ground state.", "Without spin–orbit coupling, a narrow gap in r²SCAN+rVV10 of a compound of Sb, Te, Hg or Tl can be too wide as well as too narrow.", "With spin–orbit coupling a gap in r²SCAN+rVV10 is usually too narrow, so it needn't be nearer the real one than the gap without."], "caution": "Some of these results are doubtful; see the notes after them.", "structure": {"cell": {"a": 5.131, "c": 18.069}, "sites": [["Ba", "2a", 0, 0, 0], ["Ba", "2a", 0, 0, 0.3591], ["Ba", "4b", 0, 0.5, 0.1623], ["Sb", "2a", 0, 0, 0.8057], ["P", "2a", 0, 0, 0.536], ["O", "2a", 0, 0, 0.1414]], "relaxed_in": "r²SCAN+rVV10", "starting_structure": "a calculated one from the Alexandria database"}, "values": {"static_permittivity": 32.2, "electronic_permittivity": 7.56, "ionic_permittivity": 24.6, "refractive_index": 2.75, "principal_refractive_indices": [2.716, 2.766, 2.766], "birefringence": 0.05, "reflectance_below_the_gap": 0.218, "electronic_polarisability_Å3_per_formula_unit": 39.0, "static_permittivity_tensor": [[40.1, 0, 0], [0, 40.1, 0], [0, 0, 16.3]], "electronic_permittivity_tensor": [[7.65, 0, 0], [0, 7.65, 0], [0, 0, 7.38]], "born_charges_e": [{"site": "Ba1", "mean": 2.68, "tensor": [[2.53, 0, 0], [0, 2.53, 0], [0, 0, 2.96]]}, {"site": "Ba2", "mean": 2.4, "tensor": [[2.44, 0, 0], [0, 2.44, 0], [0, 0, 2.31]]}, {"site": "Ba3", "mean": 2.63, "tensor": [[2.79, 0, 0], [0, 2.7, 0], [0, 0, 2.39]]}, {"site": "Sb", "mean": -3.47, "tensor": [[-3.56, 0, 0], [0, -3.56, 0], [0, 0, -3.29]]}, {"site": "P", "mean": -3.69, "tensor": [[-3.56, 0, 0], [0, -3.56, 0], [0, 0, -3.96]]}, {"site": "O", "mean": -3.16, "tensor": [[-3.34, 0, 0], [0, -3.34, 0], [0, 0, -2.81]]}], "infrared_active_frequencies_cm-1": [36, 57, 79, 82, 99, 109, 119, 127, 201, 248, 272], "permittivity_that_each_adds": [9.75, 0.47, 1.89, 0.21, 6.27, 1.49, 1.96, 0.0, 0.78, 1.29, 0.5], "other_optical_frequencies_cm-1": [53], "highest_polar_longitudinal_frequency_cm-1": 310}, "ground_state": {"method": "r²SCAN+rVV10", "program": "dft", "energy_above_hull_meV_per_atom": 2, "magnetic_order": "none"}, "notes_on_the_results": {"notes": ["The least direct gap is only 0.91 eV in r²SCAN+rVV10, whose gaps are usually too narrow, so the electronic permittivity and the figures that grow with it may be too large. In our tests r²SCAN's ε∞ was 7% above measurement in GaAs, but 29% in Cu₂O, whose band edge has d states.", "Of the 24.6 that the ions add to the mean permittivity, 9.75 comes from the vibration at 36 cm⁻¹ (kinetic energy 87% Ba) and 6.27 from that at 99 cm⁻¹ (63% Ba and 30% P). The polar vibrations' mean frequency, weighted by what each adds and taken over inverse squares, is 52 cm⁻¹.", "The lowest optical vibration's kinetic energy is 87% Ba, and the highest one's 93% O."]}, "run_times": {"this_property": ["r²SCAN+rVV10 finite-difference Γ-point phonons with their ground state, 2 runs (7 atoms): 33 s (100 k-points) and 92 s (392 k-points) on 16 vCPUs (AMD EPYC).", "r²SCAN DFPT permittivity and Born charges with their ground state (7 atoms, 100 k-points, 600-point k-mesh for the density and further k-points of its own for the field's response): 70 s on 16 vCPUs (AMD EPYC).", "Together these used 52 vCPU-minutes."]}}